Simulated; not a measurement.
{"formula": "CaMgAu4Sn2", "space_group": "R-3m", "property": "Mössbauer parameters", "of": {"nucleus": "119Sn"}, "method": {"name": "r²SCAN", "program": "dft", "known_error": "In our tests its isomer shifts missed 27 measured ones by 0.12 mm/s on average, and its splittings were typically a quarter off, and too large for tin(II)."}, "notes": ["The parameters are for atoms at rest. Velocities are for the γ ray of 23.87 keV. The splitting has the sign of eQVzz, for the excited level's tabulated quadrupole moment Q of −132 mb (Stone, IAEA, INDC(NDS)-0833, 2021).", "The isomer shift is against CaSnO₃ or SnO₂, from the density at the nucleus by a straight line that is fitted to the measured shifts of 27 sites. How well it ranks similar crystals hasn't been tested.", "Spin–orbit coupling is left out, which can move the gradients at and beside Au and Sn. In our tests it moved some heavy elements' by next to nothing, and Bi's in Bi₂Se₃ by over half."], "values": {"sites": {"Sn": {"isomer_shift_mm_per_s": 2.14, "quadrupole_splitting_mm_per_s": -0.59, "Vzz_1e21_V_per_m2": 7.16, "asymmetry": 0, "Vzz_axis": "along c (towards a neighbouring Au)"}}}, "structure": {"cell": {"a": 4.747, "c": 25.871}, "sites": [["Ca", "3a", 0, 0, 0], ["Mg", "3b", 0, 0, 0.5], ["Au", "6c", 0, 0, 0.1424], ["Au", "6c", 0, 0, 0.3928], ["Sn", "6c", 0, 0, 0.2527]], "relaxed_in": "r²SCAN", "starting_structure": "a calculated one from the Alexandria database"}, "ground_state": {"method": "r²SCAN", "program": "dft", "energy_above_hull_meV_per_atom": 57, "magnetic_order": "none"}, "notes_on_the_results": {"notes": ["By Löwdin's projections, Sn's valence shell holds 1.63 s and 3.16 p electrons, of which the p orbital along the axis of Vzz holds 1.01 electrons, and the two across it 1.07 each on average. These counts move charge from anions to cations, so they compare only between sites with like neighbours, and to about 0.03 electron. In our tests an imbalance of under 0.2 electron followed the gradient poorly. In a few test crystals an s electron was worth about +3.6 mm/s of shift, and a p electron −0.4."]}, "run_times": {"this_property": ["r²SCAN single point with electric field gradients, 2 runs (8 atoms): 9 s (1,323 k-points) and 14 s (2,916 k-points) on 16 vCPUs (AMD EPYC).", "r²SCAN single point (8 atoms, 578 k-points): 23 s on 4 vCPUs (AMD EPYC).", "Together these used 7.7 vCPU-minutes."]}}